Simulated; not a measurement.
{"formula": "Ca2Cu4AuAs3", "space_group": "P-4m2", "property": "electric field gradients and quadrupole couplings", "method": {"name": "r²SCAN", "program": "dft", "known_error": "These runs use's own PAW data, which differ from the ground state's."}, "notes": ["The gradients are for atoms at rest. Vzz is the tensor's principal value of largest size. A coupling is the size of eQVzz/h, for the isotope's tabulated quadrupole moment Q (Stone, IAEA, INDC(NDS)-0833, 2021). A site's number counts its element's sites in the structure's order.", "Spin–orbit coupling is left out, which can move the gradients at and beside Au. In our tests it moved some heavy elements' by next to nothing, and Bi's in Bi₂Se₃ by over half."], "caution": "Some of these results are doubtful; see the notes after them.", "structure": {"cell": {"a": 4.134, "c": 10.348}, "sites": [["Ca", "2g", 0, 0.5, 0.2434], ["Cu", "1a", 0, 0, 0], ["Cu", "1b", 0.5, 0.5, 0], ["Cu", "2g", 0, 0.5, 0.6417], ["Au", "1c", 0.5, 0.5, 0.5], ["As", "1d", 0, 0, 0.5], ["As", "2g", 0, 0.5, 0.8661]], "relaxed_in": "r²SCAN", "starting_structure": "a calculated one from the Alexandria database"}, "values": {"sites": {"Ca": {"Vzz_1e21_V_per_m2": 0.85, "asymmetry": 0.88, "isotope": "43Ca", "quadrupole_coupling_size_MHz": 0.835, "highest_NQR_line_MHz": 0.164}, "Cu1": {"Vzz_1e21_V_per_m2": -0.04}, "Cu2": {"Vzz_1e21_V_per_m2": 0.27, "asymmetry": 0.0, "isotope": "63Cu", "quadrupole_coupling_size_MHz": 1.44, "highest_NQR_line_MHz": 0.722}, "Cu3": {"Vzz_1e21_V_per_m2": -3.75, "asymmetry": 0.54, "isotope": "63Cu", "quadrupole_coupling_size_MHz": 20.0, "highest_NQR_line_MHz": 10.5}, "Au": {"Vzz_1e21_V_per_m2": 10.7, "asymmetry": 0.0, "Vzz_axis": "along c", "isotope": "197Au", "quadrupole_coupling_size_MHz": 141, "highest_NQR_line_MHz": 70.5}, "As1": {"Vzz_1e21_V_per_m2": -16.8, "asymmetry": 0.0, "isotope": "75As", "quadrupole_coupling_size_MHz": 126, "highest_NQR_line_MHz": 63.2}, "As2": {"Vzz_1e21_V_per_m2": 0.66, "asymmetry": 0.07, "isotope": "75As", "quadrupole_coupling_size_MHz": 4.96, "highest_NQR_line_MHz": 2.48}}}, "ground_state": {"method": "r²SCAN", "program": "dft", "energy_above_hull_meV_per_atom": 48, "magnetic_order": "none"}, "notes_on_the_results": {"notes": ["At Au, a coarser mesh of k-points changes the gradient by 10%.", "By Löwdin's projections in the DFT code, Au's d orbitals hold 9.72 electrons, and dxy + dx²−y² − (dxz + dyz)/2 − dz² is −0.01, with z along the axis of Vzz. These counts move charge from anions to cations, so they compare only between sites with like neighbours, and to about 0.03 electron. A positive imbalance makes Vzz more positive, but uneven p orbitals, which aren't counted, often outweigh it.", "The gradient at Au is less sure than the known error says. Those of linear gold(I) were 11 to 38% too small, and those of square-planar gold(III) up to 1.9 mm/s off, most of all where the measured one is near zero.", "At Ca, Cu1, Cu2, Cu3, As1 and As2, a coarser mesh of k-points may change the gradient by up to a quarter, or by 0.04 × 10²¹ V/m² where it is small.", "At Cu1 the asymmetry comes out as 0.00, and 63Cu's coupling and highest NQR line as 0.209 and 0.105 MHz. Only Vzz is given as a value, and it shows only that the gradient is near zero, since in a metal so small a one may be mostly the k-mesh's noise.", "Where the asymmetry is near 1, Vzz's sign and axis say little."]}, "run_times": {"this_property": ["r²SCAN single point with electric field gradients (10 atoms, 2,250 k-points): 90 s on 4 vCPUs (Intel Xeon).", "r²SCAN single point with electric field gradients on a coarser k-mesh as a check (10 atoms, 1,014 k-points): 54 s on 4 vCPUs (Intel Xeon).", "r²SCAN single point (10 atoms, 486 k-points): 75 s on 4 vCPUs (Intel Xeon).", "Together these used 15 vCPU-minutes."]}}